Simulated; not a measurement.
{"series": "Atoms on a site of Se, beside a vacancy on a site of Se in the same plane of atoms, in monolayer InSe", "what_changes": "what is put in", "about": "These values are gathered from the members' own records, and the series may have further members that aren't given here. A pair of members is compared in the methods that have both. The methods disagree on it if two put it in opposite orders, each by more than any stated margin, and it's otherwise too close to tell if one is within that margin. Signs are counted likewise. A percentage is null where the mean size is within the margin. Agreement between methods doesn't show that they're right.", "quantities": [{"quantity": "the neutral defect's formation energy, with every element from its own phase, in eV", "methods_and_checks": ["Plane-wave DFT, of single defects or pairs in free-standing monolayers, in cells of 72 to 252 sites at Γ, with no spin–orbit coupling. Each charge's lowest shape and spin was searched for, and charged cells are corrected to a lone defect. HSE06, r²SCAN+rVV10 and rev-vdW-DF2 are relaxed on their own lattices. The screened hybrid, whose exact exchange follows the sheet's screening, is a single point on HSE06's structure. X_Y is X on a site of Y, v a vacancy, ad an adatom and i an interstitial. The levels missed their lab check, by about 15% of the gap against 12 that were measured on substrates, and ordered those no better than chance. HSE06's type of doping was right in 24 of 26 cases. No formation energy was checked against a measurement."], "members": [{"member": "v_Se–v_Se", "HSE06": 4.94, "r²SCAN+rVV10": 4.82, "rev-vdW-DF2": 4.01}, {"member": "C_Se–v_Se", "HSE06": 7.33, "r²SCAN+rVV10": 7.15, "rev-vdW-DF2": 6.46}, {"member": "N_Se–v_Se", "HSE06": 5.79, "r²SCAN+rVV10": 5.3, "rev-vdW-DF2": 4.71}, {"member": "O_Se–v_Se", "HSE06": 1.85, "r²SCAN+rVV10": 1.39, "rev-vdW-DF2": 0.89}, {"member": "F_Se–v_Se", "HSE06": 0.95, "r²SCAN+rVV10": 0.66, "rev-vdW-DF2": 0.23}, {"member": "P_Se–v_Se", "note": "At the charge 0, r²SCAN+rVV10 has another shape or spin than HSE06, and rev-vdW-DF2 starts from that.", "HSE06": 4.39, "r²SCAN+rVV10": 4.34, "rev-vdW-DF2": 3.78}, {"member": "S_Se–v_Se", "HSE06": 2.54, "r²SCAN+rVV10": 2.37, "rev-vdW-DF2": 1.94}, {"member": "Cl_Se–v_Se", "HSE06": 2.5, "r²SCAN+rVV10": 2.14, "rev-vdW-DF2": 1.68}, {"member": "As_Se–v_Se", "HSE06": 4.18, "r²SCAN+rVV10": 4.17, "rev-vdW-DF2": 3.59}, {"member": "In_Se–v_Se", "HSE06": 5.25, "r²SCAN+rVV10": 5.15, "rev-vdW-DF2": 4.43}, {"member": "Te_Se–v_Se", "HSE06": 2.87, "r²SCAN+rVV10": 2.83, "rev-vdW-DF2": 2.38}], "agreement": {"margin": 0.1, "all methods": {"on_each_member's_sign": {"agree": 11, "disagree": 0}, "on_each_pair's_order": {"agree": 54, "disagree": 0, "too_close_to_tell": 1}}, "r²SCAN+rVV10 against HSE06": {"on_each_member's_sign": {"agree": 11, "disagree": 0}, "on_each_pair's_order": {"agree": 54, "disagree": 0, "too_close_to_tell": 1}, "mean_difference": -0.206, "mean_absolute_difference_as_percent_of_the_mean_size": 5.3, "mean_absolute_difference_in_changes_between_members_as_percent_of_their_mean_size": 8.8}, "rev-vdW-DF2 against HSE06": {"on_each_member's_sign": {"agree": 11, "disagree": 0}, "on_each_pair's_order": {"agree": 54, "disagree": 0, "too_close_to_tell": 1}, "mean_difference": -0.772, "mean_absolute_difference_as_percent_of_the_mean_size": 19.9, "mean_absolute_difference_in_changes_between_members_as_percent_of_their_mean_size": 9.7}}}, {"quantity": "the (+1/0) level, in eV above the middle of each method's own gap", "methods_and_checks": ["Plane-wave DFT, of single defects or pairs in free-standing monolayers, in cells of 72 to 252 sites at Γ, with no spin–orbit coupling. Each charge's lowest shape and spin was searched for, and charged cells are corrected to a lone defect. HSE06, r²SCAN+rVV10 and rev-vdW-DF2 are relaxed on their own lattices. The screened hybrid, whose exact exchange follows the sheet's screening, is a single point on HSE06's structure. X_Y is X on a site of Y, v a vacancy, ad an adatom and i an interstitial. The levels missed their lab check, by about 15% of the gap against 12 that were measured on substrates, and ordered those no better than chance. HSE06's type of doping was right in 24 of 26 cases. No formation energy was checked against a measurement."], "members": [{"member": "v_Se–v_Se", "note": "HSE06's gap is 2.27 eV.", "HSE06": -0.61, "screened hybrid": -0.62, "r²SCAN+rVV10": -0.74, "rev-vdW-DF2": -0.57}, {"member": "C_Se–v_Se", "note": "HSE06's gap is 2.27 eV.", "HSE06": -0.6, "screened hybrid": -0.61, "r²SCAN+rVV10": -0.71, "rev-vdW-DF2": -0.56}, {"member": "N_Se–v_Se", "note": "HSE06's gap is 2.27 eV.", "HSE06": -0.29, "screened hybrid": -0.36, "r²SCAN+rVV10": -0.63, "rev-vdW-DF2": -0.43}, {"member": "O_Se–v_Se", "note": "HSE06's gap is 2.27 eV.", "HSE06": -0.69, "screened hybrid": -0.7, "r²SCAN+rVV10": -0.84, "rev-vdW-DF2": -0.65}, {"member": "F_Se–v_Se", "note": "HSE06's gap is 2.27 eV.", "HSE06": -0.09, "screened hybrid": -0.16, "r²SCAN+rVV10": -0.2, "rev-vdW-DF2": -0.01}, {"member": "P_Se–v_Se", "note": "HSE06's gap is 2.27 eV. At the charge 0, r²SCAN+rVV10 has another shape or spin than HSE06, and rev-vdW-DF2 starts from that.", "HSE06": -0.26, "screened hybrid": -0.33, "r²SCAN+rVV10": -0.55, "rev-vdW-DF2": -0.32}, {"member": "S_Se–v_Se", "note": "HSE06's gap is 2.27 eV.", "HSE06": -0.75, "screened hybrid": -0.76, "r²SCAN+rVV10": -0.92, "rev-vdW-DF2": -0.71}, {"member": "Cl_Se–v_Se", "note": "HSE06's gap is 2.27 eV.", "HSE06": 0.01, "screened hybrid": -0.06, "r²SCAN+rVV10": -0.08, "rev-vdW-DF2": 0.09}, {"member": "As_Se–v_Se", "note": "HSE06's gap is 2.27 eV.", "HSE06": -0.11, "screened hybrid": -0.19, "r²SCAN+rVV10": -0.25, "rev-vdW-DF2": -0.12}, {"member": "In_Se–v_Se", "note": "HSE06's gap is 2.27 eV.", "HSE06": -0.23, "screened hybrid": -0.31, "r²SCAN+rVV10": -0.31, "rev-vdW-DF2": -0.08}, {"member": "Te_Se–v_Se", "note": "HSE06's gap is 2.27 eV.", "HSE06": -0.78, "screened hybrid": -0.78, "r²SCAN+rVV10": -0.94, "rev-vdW-DF2": -0.73}], "agreement": {"margin": 0.1, "all methods": {"on_each_member's_sign": {"agree": 8, "disagree": 0, "too_close_to_tell": 3}, "on_each_pair's_order": {"agree": 41, "disagree": 0, "too_close_to_tell": 14}}, "screened hybrid against HSE06": {"on_each_member's_sign": {"agree": 9, "disagree": 0, "too_close_to_tell": 2}, "on_each_pair's_order": {"agree": 44, "disagree": 0, "too_close_to_tell": 11}, "mean_difference": -0.0436, "mean_absolute_difference_as_percent_of_the_mean_size": 10.9, "mean_absolute_difference_in_changes_between_members_as_percent_of_their_mean_size": 11.0}, "r²SCAN+rVV10 against HSE06": {"on_each_member's_sign": {"agree": 9, "disagree": 0, "too_close_to_tell": 2}, "on_each_pair's_order": {"agree": 42, "disagree": 0, "too_close_to_tell": 13}, "mean_difference": -0.161, "mean_absolute_difference_as_percent_of_the_mean_size": 40.0, "mean_absolute_difference_in_changes_between_members_as_percent_of_their_mean_size": 25.5}, "rev-vdW-DF2 against HSE06": {"on_each_member's_sign": {"agree": 8, "disagree": 0, "too_close_to_tell": 3}, "on_each_pair's_order": {"agree": 42, "disagree": 0, "too_close_to_tell": 13}, "mean_difference": 0.0282, "mean_absolute_difference_as_percent_of_the_mean_size": 16.5, "mean_absolute_difference_in_changes_between_members_as_percent_of_their_mean_size": 24.4}}}, {"quantity": "the (0/-1) level, in eV above the middle of each method's own gap", "methods_and_checks": ["Plane-wave DFT, of single defects or pairs in free-standing monolayers, in cells of 72 to 252 sites at Γ, with no spin–orbit coupling. Each charge's lowest shape and spin was searched for, and charged cells are corrected to a lone defect. HSE06, r²SCAN+rVV10 and rev-vdW-DF2 are relaxed on their own lattices. The screened hybrid, whose exact exchange follows the sheet's screening, is a single point on HSE06's structure. X_Y is X on a site of Y, v a vacancy, ad an adatom and i an interstitial. The levels missed their lab check, by about 15% of the gap against 12 that were measured on substrates, and ordered those no better than chance. HSE06's type of doping was right in 24 of 26 cases. No formation energy was checked against a measurement."], "members": [{"member": "v_Se–v_Se", "note": "HSE06's gap is 2.27 eV. At the charge -1, r²SCAN+rVV10 has another shape or spin than HSE06, and rev-vdW-DF2 starts from that.", "HSE06": 0.61, "screened hybrid": 0.54, "r²SCAN+rVV10": 0.48, "rev-vdW-DF2": 0.6}, {"member": "C_Se–v_Se", "note": "HSE06's gap is 2.27 eV.", "HSE06": 0.63, "screened hybrid": 0.46, "r²SCAN+rVV10": 0.44, "rev-vdW-DF2": 0.73}, {"member": "N_Se–v_Se", "note": "HSE06's gap is 2.27 eV.", "HSE06": 0.05, "screened hybrid": 0.04, "r²SCAN+rVV10": 0.0, "rev-vdW-DF2": 0.16}, {"member": "O_Se–v_Se", "note": "HSE06's gap is 2.27 eV.", "HSE06": 0.88, "screened hybrid": 0.82, "r²SCAN+rVV10": 0.74, "rev-vdW-DF2": 0.84}, {"member": "F_Se–v_Se", "note": "HSE06's gap is 2.27 eV. At the charge -1, r²SCAN+rVV10 has another shape or spin than HSE06, and rev-vdW-DF2 starts from that.", "HSE06": 0.73, "screened hybrid": 0.73, "r²SCAN+rVV10": 0.64, "rev-vdW-DF2": 0.67}, {"member": "P_Se–v_Se", "note": "HSE06's gap is 2.27 eV. At the charge 0, r²SCAN+rVV10 has another shape or spin than HSE06, and rev-vdW-DF2 starts from that.", "HSE06": 0.04, "screened hybrid": 0.04, "r²SCAN+rVV10": -0.09, "rev-vdW-DF2": 0.05}, {"member": "S_Se–v_Se", "note": "HSE06's gap is 2.27 eV.", "HSE06": 1.01, "screened hybrid": 0.95, "r²SCAN+rVV10": 0.96, "rev-vdW-DF2": 0.98}, {"member": "Cl_Se–v_Se", "note": "HSE06's gap is 2.27 eV.", "HSE06": 0.76, "screened hybrid": 0.75, "r²SCAN+rVV10": 0.71, "rev-vdW-DF2": 0.75}, {"member": "As_Se–v_Se", "note": "HSE06's gap is 2.27 eV.", "HSE06": 0.04, "screened hybrid": 0.04, "r²SCAN+rVV10": -0.1, "rev-vdW-DF2": 0.07}, {"member": "In_Se–v_Se", "note": "HSE06's gap is 2.27 eV.", "HSE06": 0.59, "screened hybrid": 0.59, "r²SCAN+rVV10": 0.55, "rev-vdW-DF2": 0.63}, {"member": "Te_Se–v_Se", "note": "HSE06's gap is 2.27 eV.", "HSE06": 1.01, "screened hybrid": 0.95, "r²SCAN+rVV10": 0.9, "rev-vdW-DF2": 0.98}], "agreement": {"margin": 0.1, "all methods": {"on_each_member's_sign": {"agree": 8, "disagree": 0, "too_close_to_tell": 3}, "on_each_pair's_order": {"agree": 41, "disagree": 0, "too_close_to_tell": 14}}, "screened hybrid against HSE06": {"on_each_member's_sign": {"agree": 8, "disagree": 0, "too_close_to_tell": 3}, "on_each_pair's_order": {"agree": 44, "disagree": 0, "too_close_to_tell": 11}, "mean_difference": -0.04, "mean_absolute_difference_as_percent_of_the_mean_size": 6.9, "mean_absolute_difference_in_changes_between_members_as_percent_of_their_mean_size": 12.7}, "r²SCAN+rVV10 against HSE06": {"on_each_member's_sign": {"agree": 8, "disagree": 0, "too_close_to_tell": 3}, "on_each_pair's_order": {"agree": 43, "disagree": 0, "too_close_to_tell": 12}, "mean_difference": -0.102, "mean_absolute_difference_as_percent_of_the_mean_size": 17.6, "mean_absolute_difference_in_changes_between_members_as_percent_of_their_mean_size": 13.5}, "rev-vdW-DF2 against HSE06": {"on_each_member's_sign": {"agree": 8, "disagree": 0, "too_close_to_tell": 3}, "on_each_pair's_order": {"agree": 42, "disagree": 0, "too_close_to_tell": 13}, "mean_difference": 0.01, "mean_absolute_difference_as_percent_of_the_mean_size": 7.4, "mean_absolute_difference_in_changes_between_members_as_percent_of_their_mean_size": 15.1}}}]}